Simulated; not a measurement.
{"formula": "Hf2NbZn", "space_group": "P4/mmm", "property": "Bader charges", "method": {"name": "r²SCAN, with Bader's analysis of the density", "program": "our DFT code", "known_error": "In our tests on over 100 crystals, our DFT code's and VASP's mean charges of an element differed by 0.01 e in the median, and by about 0.3 e at most, in perchlorates, where our DFT code's match a calculation with all the electrons."}, "notes": ["A Bader charge is not an oxidation state: in a salt it's usually smaller, and in an alloy it also counts how the atoms share the space.", "Our own script averages the atoms' charges, and gives any maximum of the density on a bond between two like atoms of a non-metal or metalloid to those atoms.", "Electrons between the atoms, as in an electride, count as an atom's unless the density has a maximum there.", "The values leave out spin–orbit coupling."], "values": {"mean_charges_e": {"Hf": 0.75, "Nb": -0.41, "Zn": -1.1}, "mean_basin_volumes_Å3": {"Hf": 17.3, "Nb": 21.2, "Zn": 19.4}}, "structure": {"cell": {"a": 4.307, "c": 4.054}, "sites": [["Hf", "2e", 0, 0.5, 0.5], ["Nb", "1a", 0, 0, 0], ["Zn", "1c", 0.5, 0.5, 0]], "relaxed_in": "r²SCAN", "starting_structure": "a calculated one from the Alexandria database"}, "ground_state": {"method": "r²SCAN", "program": "our DFT code", "energy_above_hull_meV_per_atom": 93, "magnetic_order": "none"}, "run_times": {"this_property": ["Our DFT code, r²SCAN single point with Bader charges (4 atoms, 2,662 k-points): 40 s on 4 vCPUs (Intel Xeon)."]}}